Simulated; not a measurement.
{"formula": "WMo2Te4S2", "space_group": "P3m1", "property": "plasma frequency and Fermi velocity", "method": {"name": "r²SCAN+rVV10", "program": "The DFT code and BoltzTraP2 26.3.1", "known_error": "In our tests on 28 metals, its plasma frequencies missed the measured ones by 13% in the median and were mostly too high, most of all in the magnets Fe and FeSn, at 1.7 and 2.6 times the measured."}, "notes": ["BoltzTraP2 interpolated the bands from 347 irreducible k-points. The sums over the Fermi surface are at 300 K, without spin–orbit coupling. The plasma frequency is Drude's, unscreened. All electrons are taken to have one mean free path λ, which isn't calculated. Correlations that make electrons heavier are left out."], "caution": "Some of these results are doubtful; see the notes after them.", "structure": {"cell": {"a": 3.396, "c": 21.187}, "sites": [["W", "1a", 0, 0, 0], ["Mo", "1a", 0, 0, 0.3441], ["Mo", "1b", "1/3", "2/3", 0.686], ["Te", "1a", 0, 0, 0.5986], ["Te", "1a", 0, 0, 0.7734], ["Te", "1b", "1/3", "2/3", 0.2567], ["Te", "1b", "1/3", "2/3", 0.4315], ["S", "1b", "1/3", "2/3", 0.0704], ["S", "1b", "1/3", "2/3", 0.9295]], "relaxed_in": "r²SCAN+rVV10", "starting_structure": "a calculated one from the Alexandria database"}, "values": {"plasma_frequency_eV": 0.38, "rms_fermi_velocity_1e5_m_per_s": 1.65, "resistivity_times_mean_free_path_1e-16_ohm_m2": 633, "lowest_plasma_frequency_eV": 0.01, "highest_plasma_frequency_eV": 0.47, "resistivity_times_mean_free_path_along_best_axis_1e-16_ohm_m2": 422, "resistivity_times_mean_free_path_along_worst_axis_1e-16_ohm_m2": null}, "ground_state": {"method": "r²SCAN+rVV10", "program": "dft", "energy_above_hull_meV_per_atom": 92, "magnetic_order": "none"}, "notes_on_the_results": {"notes": ["The plasma frequency is 0.47 eV in the ab plane and 0.01 along c, with a root mean square of 0.38. On their own k-mesh, these sums have 0.049 states per eV and atom at the Fermi level.", "The resistivity times λ is 422 × 10⁻¹⁶ Ω m² in the ab plane and over 100000 along c, with a harmonic mean of 633. A product of over 999 isn't given as a value, since it is only rough, and the k-mesh's noise can make it far too low.", "A plasma frequency under 0.2 eV may be mostly the k-mesh's noise.", "In this method it has few carriers, whose number rests on a slight overlap of the bands, so these figures are only rough.", "The remaining notes are on the crystal's structure and ground state.", "The ground state's bands, in r²SCAN+rVV10, touch or overlap only slightly, and that functional can close a real gap."]}, "run_times": {"this_property": ["r²SCAN+rVV10 single point with band energies, 5 runs (9 atoms, 288 k-points): from 10 s (bands at 48 k-points) to 29 s (bands at 320 k-points) on 16 vCPUs (AMD EPYC), summing to 99 s.", "BoltzTraP2, band interpolation and Boltzmann transport, 3 runs (9 atoms, 3 bands): from 2 s (347 irreducible k-points) to 3 s (150 irreducible k-points) on 4 vCPUs, summing to 8 s.", "Together these used 27 vCPU-minutes."]}}